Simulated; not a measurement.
{"formula": "Ag2GaBO4", "space_group": "I-4", "property": "point defect", "of": {"defect": "interstitial H"}, "method": {"name": "HSE06 supercell at one k-point, with the atoms held where r²SCAN left them after a search in PBEsol, and corrected for its size", "program": "VASP 6.6.1, with our DFT code for the band gap and the permittivities, and pydefect 0.10.1 for the correction", "known_error": "Hydrogen's levels were 0.09 eV from measured ones on average in eight semiconductors."}, "notes": ["Charges from +1 to −1 were calculated, in a supercell of 64 atoms whose images lie 9.8 Å apart. There, at one mean-value k-point, away from Γ, VASP relaxed eleven defect structures with PBEsol, and then, with r²SCAN, the best at each charge that the defect held. A relaxation stops, often at its first step in the second functional, once it is predicted to gain under 4 meV more in the first or 8 meV in the second, and that gain is counted. One that runs out of steps may have up to 50 meV left. The size correction (after Kumagai and Oba) uses a static permittivity of 10.7 to 11.7 by axis.", "Only its likeliest places were calculated, so a lower one may have been missed. Only the nearest neighbours are listed, so longer bonds may be left out.", "A shallow level's depth isn't the hybrid's own, since the model takes its mass and permittivity from the study in r²SCAN.", "The remaining notes are on the crystal's structure and ground state.", "r²SCAN puts Cu's and Ag's filled d levels too high, so such a compound's gap is typically 0.8 to 1.5 eV too narrow, and can close."], "caution": "Some of these results are doubtful; see the notes after them.", "values": {"host_band_gap_eV": 2.07, "stable_charges": [1, 0], "transition_levels": [{"charges": "+1/0", "above_valence_band_eV": 2.04, "below_conduction_band_eV": 0.04, "kind": "shallow donor"}]}, "structure": {"cell": {"a": 4.894, "c": 7.507}, "sites": [["Ag", "2a", 0, 0, 0], ["Ag", "2c", 0, 0.5, 0.25], ["Ga", "2b", 0, 0, 0.5], ["B", "2d", 0, 0.5, 0.75], ["O", "8g", 0.1277, 0.2842, 0.6385]], "relaxed_in": "r²SCAN", "starting_structure": "a calculated one from the Alexandria database"}, "ground_state": {"method": "r²SCAN", "program": "our DFT code", "energy_above_hull_meV_per_atom": 77, "magnetic_order": "none"}, "notes_on_the_results": {"notes": ["VASP then ran HSE06 on two of the defect's structures and on the perfect cell, with the atoms held. Those are the states that were stable in r²SCAN or might become so, and the hybrid hasn't tested any other charge. The valence-band top is the perfect cell's highest level, moved by r²SCAN's step from its k-point to the true top, and the gap of 2.1 eV is HSE06's by our DFT code.", "As the Fermi level rises through the gap, the defect's charge goes from +1 to 0. (+1/0) is shallow: no deeper state of its electron was found, and a hydrogen-like model with a calculated band mass of 0.32 free-electron masses binds it by roughly 0.036 eV. No negative state was found to be stable in the gap.", "Counting from the valence-band top, the study from r²SCAN's energies, in the same gap, has (+1/0) shallow, about 0.036 eV from the conduction-band bottom by a hydrogen-like model.", "At a charge of +1, it has 1 O at 0.97 Å.", "In HSE06 some of the charge is in a band at a charge of 0, so that state is left out.", "These further numbers aren't settled. A state at a charge of 0 isn't counted, since some of the charge is in a band. If it is counted, then by HSE06's own states, at +1 and 0, (+1/0) lies 0.56 eV inside the conduction band. The energy of so spread an electron depends on the cell. At its one k-point, the perfect crystal's lowest empty level lies 0.88 eV above the conduction-band bottom, and the electron gains up to 0.18 eV by exchange with itself."]}, "run_times": {"this_property": ["Our DFT code, r²SCAN single point (8 atoms, 5×5×5 k-mesh): 5 s on 4 vCPUs (Intel Xeon 6975P-C).", "Our DFT code, HSE06 single point with band energies (8 atoms, 6×6×6 k-mesh, bands at 2 k-points): 30 s on 16 vCPUs (AMD EPYC).", "Our DFT code, r²SCAN single point with band energies (8 atoms, 6×6×6 k-mesh, bands at 4 k-points): 11 s on 4 vCPUs (Intel Xeon Platinum 8175M).", "Our DFT code, r²SCAN DFPT Γ-point phonons, permittivity and Born charges with their ground state (8 atoms, 245 k-points, further k-points of its own for the field's response): 1.9 min on 4 vCPUs (Intel Xeon 6975P-C).", "pydefect, finite-size charge corrections, 12 runs: 1 to 3 s each on 4 vCPUs (AMD EPYC), summing to 26 s.", "Its runs, timed or not, include those on the perfect crystal, and the semilocal search for the defect's structures."]}}